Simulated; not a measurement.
{"molecule": "SiHI", "what": "The cross section and rate for the ionisation of iodosilylene by electrons, with its polarisability, in the gas", "formula": "HISi", "about": "Each species is calculated as one molecule in vacuum, in its lowest form found. Molecules are chosen to fill series, and some have never been made.", "series": ["The ions of MHI, in the gas", "The ions of SiIX, in the gas", "The ions of SiHX, in the gas", "The ions of SiHₙI, in the gas", "The ions of SiH₂₋ₙIₙ, in the gas", "The ions of SiHFₙI, in the gas", "The ions of SiHClₙI, in the gas", "The ions of SiHBrₙI, in the gas", "The ions of SiHIₙ, in the gas"], "method": {"structure": "The lowest form found of the neutral, a singlet, from starts that the learned potential OrbMol-v2 proposed. It was relaxed in ωB97X-D3(BJ), in PySCF.", "cross_section": "The binary-encounter-Bethe (BEB) model of Kim and Rudd (Phys. Rev. A 50, 3954), a formula with no fitted constant, on the binding and kinetic energies of Hartree–Fock orbitals from PySCF 2.15.1. Those are in def2-TZVP. The level with the largest share (94%) of the orbital that ωB97X-D3(BJ)'s ion lacks is moved to ωB97M-V's vertical ionisation energy, as is any that lies above that, and the others keep Hartree–Fock's energies, which are often too deep. The rates depend strongly on those levels, so they're rougher than the peak. It's the total over all the ions that a collision gives, but leaves out excitation followed by autoionisation. Orbitals of like energies are listed together. Atoms beyond Ne have that basis uncontracted, and SBKJC core potentials, after Huo and Kim (Chem. Phys. Lett. 319, 576). Ionisation from those cores is left out.", "on_G₀W₀'s_levels": "The same sum, on ωB97X-D3(BJ)'s orbitals in that basis, with their binding energies from PySCF's G₀W₀ (density-fitted, by analytic continuation), and with no level moved. Each estimates a band of the photoelectron spectrum, without spin–orbit coupling, though beyond about 20 eV a real band often breaks up into satellites. Levels that DFT puts deeper than 40 eV only keep DFT's energies, and are marked so. A level's make-up is Löwdin's, in the free atoms' orbitals.", "dipole_and_polarisability": "ωB97M-V without its VV10 term, in PySCF, with all electrons in x2c-TZVPPall and diffuse functions. The polarisability is the electronic part alone, from the dipole in small static fields."}, "checks_against_measurements": ["On 13 measured peak cross sections of main-group molecules (etchants, CO2 and halides of Si, Ga, Ge and Sn), BEB on Hartree–Fock's levels is off by a mean of 1.54 Å² (20.6%), and it misses the limits that were set beforehand (20% in values, 50% in their differences, and 85% of those with the right sign). Its mean signed error is -9.8%, and its largest is 3.71 Å². Its differences between related molecules are 38% off, and 10 of the 11 that are clearly not zero have the right sign. On those 13, BEB on G₀W₀'s levels is off by 22.7%, and misses the limits too. On 7 more (alcohols, oxides of nitrogen and C2H2), which are too few to judge, the two are off by 12.5% and 20.6%, or 16.1% and 19.5% with a rough value for SiMe4.", "The rates, and the cross sections away from the peak, aren't checked.", "On 240 measured photoelectron bands up to 20 eV, of 50 small closed-shell molecules with no metal (matched in order), G₀W₀ is off by a mean of 0.24 eV (1.6%) and at most 1.0 eV, which passes the limit of 3% that was set beforehand. On 58 measured first bands of closed shells, many with heavy atoms, G₀W₀ is off by a mean of 0.15 eV (1.3%) and at most 0.5 eV, which passes the limit of 3% that was set beforehand. Radicals' aren't checked.", "On 16 measured polarisabilities (of hydrides, halides, three metallocenes and OsO4), ωB97M-V is off by a mean of 0.31 Å³ (3.6%), which passes the limit of 6% that was set beforehand, as do its trends. It had no case like this one, so this counts as unchecked."], "vertical_ionisation_energy_eV": {"ωB97M-V": 9.01, "PBE0-D3(BJ)": 8.85, "r²SCAN-D4": 8.75, "B2GP-PLYP-D3(BJ)": 8.88, "CCSD(T)": 8.99}, "Hartree–Fock_orbitals_[binding_eV,kinetic_eV,electrons]": [[9.1, 13.3, 2, "moved to the ionisation energy"], [10.6, 12.3, 4], [12.5, 13.3, 2], [17.8, 10.1, 2], [24.7, 9.5, 2]], "BEB_cross_section_Å²": {"10 eV": 0.267, "12 eV": 1.29, "15 eV": 3.24, "20 eV": 5.7, "30 eV": 8.37, "50 eV": 9.64, "70 eV": 9.35, "100 eV": 8.44, "200 eV": 6.01, "500 eV": 3.25, "1000 eV": 1.9}, "its_peak": {"eV": 52, "Å²": 9.65}, "BEB_rate_coefficient_for_Maxwellian_electrons_m³_per_s": {"kT = 2 eV": {"value": 6e-16, "with_the_methods'_highest_and_lowest_ionisation_energies": [6e-16, 6.7e-16]}, "kT = 3 eV": {"value": 4.1e-15, "with_the_methods'_highest_and_lowest_ionisation_energies": [4.1e-15, 4.4e-15]}, "kT = 5 eV": {"value": 2.2e-14, "with_the_methods'_highest_and_lowest_ionisation_energies": [2.2e-14, 2.3e-14]}, "kT = 10 eV": {"value": 9e-14, "with_the_methods'_highest_and_lowest_ionisation_energies": [9e-14, 9.3e-14]}}, "on_G₀W₀'s_levels": {"G₀W₀_levels_[binding_eV,kinetic_eV,electrons,make-up]": [[9.1, 13.7, 2, "42% I 5p, 30% Si 3p"], [10.4, 12.5, 4, "80% I 5p"], [12.1, 13.4, 2, "44% I 5p, 28% Si 3p"], [16.5, 9.9, 2, "50% Si 3s, 24% H 1s"], [21.5, 9.7, 2, "81% I 5s"]], "BEB_cross_section_Å²": {"10 eV": 0.239, "12 eV": 1.34, "15 eV": 3.39, "20 eV": 5.99, "30 eV": 8.84, "50 eV": 10.1, "70 eV": 9.8, "100 eV": 8.82, "200 eV": 6.26, "500 eV": 3.38, "1000 eV": 1.97}, "its_peak": {"eV": 51, "Å²": 10.1}, "BEB_rate_coefficient_for_Maxwellian_electrons_m³_per_s": {"kT = 2 eV": 6.3e-16, "kT = 3 eV": 4.3e-15, "kT = 5 eV": 2.3e-14, "kT = 10 eV": 9.5e-14}, "agreement": "Its first level, at 9.08 eV, is within 1% of ωB97M-V's vertical ionisation energy without its spin–orbit shift. Its peak is 5% above that on Hartree–Fock's levels, and its rate at kT = 3 eV is 5% above theirs."}, "in_ωB97M-V": {"dipole_moment_D": 1.05, "mean_polarisability_Å³": 10.2}, "atoms_in_ωB97X-D3(BJ)_Å": "Si 0.000 0.000 0.000; H 1.185 -0.871 0.374; I -0.154 1.001 2.218", "run_times": ["ωB97X-D3(BJ) relaxations of a neutral species, with its vibrations, and its single points in four functionals and with spin–orbit coupling, and its ions at that structure, its Hartree–Fock orbitals and its dipole in small fields, in PySCF (3 atoms): 137 s on 4 vCPUs (AMD EPYC).", "ωB97X-D3(BJ) single points of a neutral and its cation, with the neutral's Hartree–Fock orbitals and G0W0 levels, in PySCF (3 atoms): 12 s on 4 vCPUs (AMD EPYC)."]}